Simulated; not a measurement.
{"fragment": "SiH3", "formula": "SiH3", "covered_by": "(CH3)3CN*, 3 in the cell, or 1.7 a nm²", "face": "Mo(110)", "about": "Part of a network of reactions for the thermal atomic layer deposition of Mo on itself. The slab was cut from the crystal at rev-vdW-DF2's lattice (a = 3.149 Å), and is 6.7 Å thick, with its lowest 50% of atoms held. In rev-vdW-DF2's tests of this slab with Cl, CO and an adatom, a finer k-mesh than the energies' moved an energy of adsorption by up to 0.03 eV (1.5%), a wider cell (where the site was the same) by 0.02 eV (0.8%), and more held layers by 0.02 eV (0.9%), where the percentages are of those energies' mean size. ", "method": "Plane-wave PAW DFT in our DFT code. rev-vdW-DF2 made the structures and vibrations, from starts that learned potentials proposed, and r²SCAN+rVV10, optB88-vdW and RPBE are single points on those structures. optB88-vdW is close kin to rev-vdW-DF2, so their agreement shows little. RPBE has no dispersion, so it binds large fragments too weakly, to the slab and to each other. A star marks what is adsorbed. Energies are electronic, with no zero-point energy unless they say so. PET-MAD ran with D3 dispersion. The slab is Mo100, with its lowest 50 atoms held, in a cell of 1.75 nm² by 25 Å, with a dipole correction. Its k-mesh is 2×2 shifted for structures and 3×3 for energies, which are extrapolated from a Gaussian smearing of 0.2 eV. Each energy had a search for lower electronic states. rev-vdW-DF2's also tested for a magnet, and the other methods have spin only where it found one. In a bond or a structure the slab's atoms are marked (s) and the layer's (l), and z is from the slab's highest atom under the layer alone. Atoms count as bonded within 1.22 times the sum of their covalent radii plus 0.1 Å, and hollows of different stacking aren't told apart. Wavenumbers are with the slab held still, so by the reduced mass the stretch of a bond to one of its atoms is too low, by up to about half where that atom is much the lighter. The layer is held still too, so the stretch of a heavy atom's bond to one of its light atoms can be several times too low. The layer's copies are spectators, and whatever the equation names is added to them. Every structure has that same count, which stay whole on the slab but are arranged anew, and its energy is taken against the layer alone, as its own search arranged it, which needn't be the lowest way. What is added can squeeze the spectators into the rest of a small cell, which can cost more than on a wide face at this coverage. Only a metal atom that is added, bare or in a complex, may bond to spectators, and not if one of its ligands is their like. Any other bond to one counts as another species, and so as another step. Whether such a layer would form, or last at a process's temperature, isn't tested here.", "the_layer_alone_in_rev-vdW-DF2": {"copies_by_their_bonds": {"N to 3 Mo": 3}}, "known_errors": ["Against 9 binding energies of H, O and small molecules on Ru, Rh and Ir, derived from measurements, the mean absolute error was 0.33 eV (29% of the mean size) in rev-vdW-DF2, 0.49 (43%) in r²SCAN+rVV10, 0.33 (29%) in optB88-vdW and 0.29 (25%) in RPBE. In rev-vdW-DF2, all of them were too strong. RPBE's error is mostly that of NH₃ and two alkanes, which it binds too weakly or not at all. In rev-vdW-DF2, 7 differences between them of over 0.2 eV (0.61 on average) were 25% off, and 100% had the right sign. So rev-vdW-DF2 missed our pass mark (0.2 eV and 25%, with differences under 50% off and 85% right in sign). Trends between faces are barely tested. No measured case had a halogen, a precursor or a large ligand, or was on Mo or a compound.", "That check is of clean faces. Among spectators only two values were checked, water's binding among O on Ru and CO's barrier to burning among O on Rh (with 0.44 of a layer, against the measured 0.5), and the mean absolute error was 0.18 eV (20% of the mean size) in rev-vdW-DF2, 0.33 (37%) in r²SCAN+rVV10, 0.18 (21%) in optB88-vdW and 0.27 (30%) in RPBE. These are too few for a pass.", "A lower arrangement may exist. A fragment that is no step's reactant has seldom had such a start.", "Of 161 random states and tops on covered faces, a search twice as long from another seed found one lower by over 0.1 eV for 29 (18%), by 1.12 eV at most, and only a higher one for 25. It found one for 1 of the 2 that had none.", "In 14 random cases with no spin in the narrower cells, VASP's r²SCAN+rVV10 gave the saddles' heights over their two ends within 0.008 eV of this program's on average (1.0% of their mean size), and 0.04 eV at worst."], "search": "The learned potential PET-MAD relaxed 73 starts, and then 32 changes to the lowest. Some were set aside, as it broke up (28 starts). Another learned potential relaxed the lowest again. DFT relaxed 4 of the proposed structures.", "reaction": "SiH4(g) → SiH3* + 0.5 H2(g)", "its_energy_eV": {"covered": {"rev-vdW-DF2": -2.2, "r²SCAN+rVV10": -2.44, "optB88-vdW": -2.05, "RPBE": -1.63, "range": "0.81 eV, 39% of their mean size (0.39 eV without RPBE)", "signs": "agree"}, "clean": {"rev-vdW-DF2": -2.11, "r²SCAN+rVV10": -2.36, "optB88-vdW": -1.95, "RPBE": -1.61}}, "rise_from_the_clean_face_eV": {"rev-vdW-DF2": -0.08, "r²SCAN+rVV10": -0.08, "optB88-vdW": -0.1, "RPBE": -0.02, "range": "0.08 eV, of values near zero (0.02 eV without RPBE)", "signs": "too near zero to tell"}, "in_rev-vdW-DF2": {"bonded": "Si to 3 Mo; H to 1 Mo (×2)", "bonded_on_the_clean_face": "Si to 3 Mo; H to 1 Mo (×2)", "bonds_to_the_slab_Å": {"Si1–Mo(s)": [2.51, 2.56, 2.56], "H2–Mo(s)": [1.86], "H3–Mo(s)": [1.86]}, "own_bonds_Å": {"Si1–H2": 1.72, "Si1–H3": 1.7, "Si1–H4": 1.5}, "bader_charge_e": -0.55, "bader_charges_e": {"Si1": 1.16, "H2": -0.53, "H3": -0.56, "H4": -0.63}, "work_function_eV": {"the_layer_alone": 3.92, "with_it": 3.93}, "wavenumbers_cm-1": "179 198 325 402 505 524 595 1011 1128 1421 1449 2094", "to_the_nearest_spectators_Å": ["Si1–H(l) 3.63", "Si1–H(l) 3.65", "H3–H(l) 4.51"], "structure_Å": "Si1 0.00 0.00 1.85; H2 -1.27 1.16 1.89; H3 1.29 1.10 1.84; H4 0.07 -0.19 3.34; Mo(s) -0.47 -1.55 -0.06; Mo(s) -1.45 1.09 0.04; Mo(s) 1.39 1.05 -0.02; H(l) 3.41 -0.55 2.98; H(l) 0.39 -3.44 3.00; H(l) 3.16 5.05 2.99"}, "notes": ["Some of the clean face's values are from a cell of another width."], "doubts": ["Some of these results are doubtful; see the notes after them."], "notes_on_the_results": {"doubts": ["In rev-vdW-DF2 1 of 4 starts of SiH3* didn't stay as they were. The lowest of those became SiH2* + H*, 0.12 eV below the given state, which may be short-lived."]}, "run_times": ["a search for a fragment's layers with the learned potential PET-MAD (226 atoms): 4,236 s on 16 vCPUs (AMD EPYC).", "anneals by molecular dynamics, and relaxations with a learned potential, and not DFT (142 atoms): 165 s on one shared H100.", "relaxations with a learned potential, and not DFT, 2 runs (142 to 146 atoms): 2 s each on one shared H100.", "rev-vdW-DF2 relaxation of a slab in our DFT code, 8 runs (142 to 146 atoms): 279 to 1,071 s each on 16 vCPUs (AMD EPYC, Intel Xeon).", "rev-vdW-DF2 single point on a slab in our DFT code, with a search for lower electronic states, 2 runs (142 atoms): 83 to 881 s each on 16 vCPUs (AMD EPYC).", "a search for a fragment's poses with the learned potential PET-MAD (104 atoms): 126 s on 16 vCPUs (Intel Xeon).", "a search for a fragment's poses among spectators with the learned potential PET-MAD (146 atoms): 758 s on 16 vCPUs (AMD EPYC).", "r²SCAN+rVV10 single point on a slab in our DFT code, with a search for lower electronic states, 2 runs (142 to 146 atoms): 296 to 605 s each on 16 vCPUs (AMD EPYC, Intel Xeon).", "optB88-vdW single point on a slab in our DFT code, with a search for lower electronic states, 2 runs (142 to 146 atoms): 107 to 172 s each on 16 vCPUs (AMD EPYC).", "RPBE single point on a slab in our DFT code, with a search for lower electronic states, 2 runs (142 to 146 atoms): 97 to 107 s each on 16 vCPUs (AMD EPYC).", "a run of our DFT code that needed more memory, 2 runs (146 atoms): 551 to 705 s each on 16 vCPUs (Intel Xeon).", "rev-vdW-DF2 single point on a slab in our DFT code, with a search for lower electronic states, 2 runs (146 atoms): 312 to 544 s each on 32 vCPUs (Intel Xeon).", "rev-vdW-DF2 force constants of an adsorbate by finite differences in our DFT code (146 atoms): 731 s on 16 vCPUs (AMD EPYC)."]}